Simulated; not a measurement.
{"material": "amorphous Si₅₂Al₂₈B₂₀ oxide", "nominal_atomic_percent": {"Al": 10.14, "B": 7.25, "O": 63.77, "Si": 18.84}, "how_its_cells_were_made": "The learned potential PET-MAD-S 1.6 cooled 6 melts of about 101 atoms (starting temperature 4200 to 4500 K) at 110 to 120 K/ps, with its pressure corrected to DFT's, to 45% of their starting temperature, and then to 300 K in a few ps. VASP, in r²SCAN+rVV10 without spin, then relaxed each glass's atoms and volume at 0 K. Springs kept the hot anions from pairing. So fast a quench leaves more disorder than a real glass has, and the composition may really crystallise or unmix.", "cell": "Number 2 of 6. One cell's values scatter about the glass's.", "atoms_in_the_cell": {"Al": 11, "B": 7, "O": 65, "Si": 19}, "structure": {"method": "A learned potential's quench, last relaxed in r²SCAN+rVV10 by our DFT code.", "cubic_cell_side_angstrom": 10.843, "positions_angstrom": {"Al": [[3.82, 8.77, 7.26], [9.46, 9.2, 2.11], [7.23, 1.49, 8.35], [0.69, 7.37, 2.89], [5.44, 3.56, 7.27], [7.98, 0.26, 0.31], [4.95, 9.56, 4.81], [3.66, 6.63, 1.44], [6.07, 3.18, 10.42], [5.29, 0.74, 10.81], [4.6, 6.39, 6.26]], "B": [[9.61, 4.91, 5.22], [2.95, 2.3, 4.29], [1.93, 6.56, 7.63], [5.39, 5.9, 10.36], [8.66, 5.03, 9.95], [1.31, 7.14, 0.27], [1.82, 5.06, 9.68]], "O": [[9.03, 3.77, 10.34], [2.26, 3.83, 10.05], [6.2, 4.01, 3.42], [2.46, 1.34, 9.15], [10.65, 4.13, 4.82], [9.89, 7.37, 1.96], [0.9, 7.28, 7.17], [8.84, 9.28, 3.79], [5.75, 2.55, 5.91], [1.01, 5.64, 3.03], [7.92, 10.54, 1.97], [1.28, 5.87, 10.64], [8.21, 5.2, 8.68], [0.38, 9.28, 2.52], [0.19, 3.25, 2.37], [9.59, 1.63, 0.8], [7.16, 0.74, 4.26], [6.13, 6.68, 9.46], [8.31, 4.5, 4.95], [6.05, 4.81, 0.04], [0.4, 10.45, 9.34], [0.86, 0.9, 7.11], [6.74, 1.73, 0.37], [6.55, 10.04, 10.56], [1.06, 10.53, 4.8], [9.78, 6.08, 5.89], [4.75, 7.92, 1.87], [8.39, 5.21, 2.45], [5.84, 5.39, 7.24], [4.86, 8.98, 8.6], [6.54, 3.09, 8.66], [0.58, 7.73, 4.6], [4.12, 6.24, 10.64], [2.0, 7.37, 1.46], [3.87, 1.87, 3.35], [7.57, 7.31, 7.33], [7.42, 7.59, 1.71], [1.8, 5.44, 8.37], [2.78, 10.0, 6.72], [4.35, 0.2, 1.28], [1.94, 0.51, 2.37], [3.25, 7.0, 7.36], [9.62, 8.64, 6.44], [6.29, 9.17, 3.6], [0.73, 8.19, 10.5], [4.37, 5.15, 5.11], [9.46, 9.75, 0.32], [4.46, 2.38, 10.4], [0.04, 2.22, 9.26], [2.2, 3.42, 4.05], [2.77, 1.57, 5.44], [9.5, 8.37, 8.97], [8.53, 1.15, 9.53], [4.02, 5.32, 2.49], [6.04, 6.56, 3.73], [5.73, 0.61, 8.85], [3.89, 3.39, 8.02], [5.53, 10.7, 5.96], [10.29, 0.79, 3.11], [4.76, 8.12, 5.84], [3.75, 10.08, 3.72], [7.74, 1.2, 6.77], [8.48, 2.71, 2.94], [7.49, 9.69, 8.07], [8.78, 6.07, 10.82]], "Si": [[6.1, 7.77, 2.66], [6.14, 9.85, 8.96], [5.09, 5.19, 3.66], [0.87, 4.17, 3.56], [7.81, 4.08, 3.47], [7.61, 10.25, 3.52], [9.87, 2.15, 2.36], [3.56, 0.42, 2.64], [10.66, 7.46, 5.94], [1.92, 0.31, 6.01], [3.26, 2.76, 9.34], [8.58, 8.54, 7.66], [6.51, 1.13, 5.73], [8.61, 6.48, 1.53], [0.77, 10.68, 3.24], [6.97, 6.13, 8.21], [9.57, 2.28, 10.14], [0.95, 0.98, 8.7], [10.45, 9.2, 9.98]]}}, "density": {"method": "The volume that VASP's r²SCAN+rVV10 gave after the learned potential's quench.", "known_error": "It was 4% from the measured density (root mean square) in 45 oxide glasses and dense films.", "g_per_cm3": 2.53}, "thermal_conductivity": {"method": "Calculated by the harmonic theory of Allen and Feldman, in r²SCAN+rVV10 without spin, by our plane-wave PAW DFT code. That relaxed the cell's atoms again at its volume, to 0.003 eV/Å, and found its force constants by perturbation theory, at 500 eV and Γ. They were interpolated to 4×4×4 wavevectors, with the long-ranged forces of the Born charges. A mode's diffusivity sums its couplings to the others by the heat flux, and we gave that sum's delta function a Gaussian's standard deviation of 1.6 meV, which is four spacings of the lower half of the modes. The modes have Bose–Einstein statistics, and the structure is frozen at every temperature. Anharmonicity, the long free paths of sound waves, any electrons' heat and a film's interfaces are left out.", "known_error": "It usually reads low, and it failed its check on films. For about 55 bulk oxide glasses at room temperature, it gave a median 0.8 of the measured value, and 0.65 to 1.1 for eight in ten. About a quarter of those were measured as diffusivities, which we multiplied by our own heat capacities. For 19 oxide and nitride films the median was 0.8 too, but that range was 0.5 to 1.6, and it predicted the changes between one laboratory's films no better than assuming none. In–Zn and In–Ga–Zn oxides read 0.45 to 0.75, and no oxide of Hf or Zr could be checked. Other temperatures are nearly unchecked, and the cold values can be much lower still, as Si₃N₄'s was at 100 K.", "at_300_k_w_per_m_k": 0.897, "along_x_y_and_z_at_300_k_w_per_m_k": [0.87, 0.926, 0.895], "by_temperature_w_per_m_k": {"100 K": 0.423, "150 K": 0.601, "200 K": 0.73, "250 K": 0.825, "300 K": 0.897, "400 K": 0.996, "500 K": 1.06, "600 K": 1.1}}, "dielectric_response": {"method": "Perturbation theory in r²SCAN+rVV10 by our DFT code, on a shifted 2×2×2 mesh, with the ions' part from the harmonic modes at Γ. One soft mode can dominate that part in a cell.", "known_error": "These weren't themselves checked against measurements. In 356 oxide cells both constants were a median 2% above those of a method in VASP, whose static constant erred by about 25% against measured oxides. That one was 1.6 to 1.8 times too high for five of nine films with much La or Zr, and only 0.4 to 0.6 of the four highest measured constants, those of Nb₂O₅, SrTa₂O₆, LaLuO₃ and a bismuth borate.", "electronic_dielectric_constant": 2.39, "static_dielectric_constant": 5.03, "mean_born_charges_e": {"Al": 2.73, "B": 2.31, "O": -1.65, "Si": 3.22}}, "run_times": ["r²SCAN+rVV10 relaxation, perturbation theory with a field and Allen–Feldman sums in our DFT code (102 atoms): 455 s on 16 vCPUs (AMD EPYC)."]}